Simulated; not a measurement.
{"formula": "BaYAuTe3", "space_group": "Cmcm", "property": "Mössbauer parameters", "of": {"nucleus": "197Au"}, "method": {"name": "r²SCAN+rVV10", "program": "dft", "known_error": "Those of linear gold(I) were 11 to 38% too small, and those of square-planar gold(III) up to 1.9 mm/s off, most of all where the measured one is near zero."}, "notes": ["Spin–orbit coupling is left out, which can move the gradients at and beside Au and Te. In our tests it moved some heavy elements' by next to nothing, and Bi's in Bi₂Se₃ by over half.", "Where the asymmetry is near 1, the signs and Vzz's axis say little.", "The remaining notes are on the crystal's structure and ground state.", "Without spin–orbit coupling, a narrow gap in r²SCAN+rVV10 of a compound of Sb, Te, Hg or Tl can be too wide as well as too narrow.", "With spin–orbit coupling a gap in r²SCAN+rVV10 is usually too narrow, so it needn't be nearer the real one than the gap without."], "values": {"sites": {"Au": {"isomer_shift_mm_per_s": null, "quadrupole_splitting_mm_per_s": 0.55, "Vzz_1e21_V_per_m2": 4.64, "asymmetry": 0.88, "Vzz_axis": "along a"}}}, "structure": {"cell": {"a": 4.456, "b": 14.927, "c": 11.406}, "sites": [["Ba", "4c", 0, 0.2424, 0.25], ["Y", "4a", 0, 0, 0], ["Au", "4c", 0, 0.5359, 0.25], ["Te", "4c", 0, 0.9213, 0.25], ["Te", "8f", 0, 0.3597, 0.5506]], "relaxed_in": "r²SCAN+rVV10", "starting_structure": "a calculated one from the Alexandria database"}, "ground_state": {"method": "r²SCAN+rVV10", "program": "dft", "energy_above_hull_meV_per_atom": 0, "magnetic_order": "none"}, "notes_on_the_results": {"notes": ["The parameters are for atoms at rest. Velocities are for the γ ray of 77.3 keV. The splitting has the sign of eQVzz, for the ground level's tabulated quadrupole moment Q of +547 mb (Stone, IAEA, INDC(NDS)-0833, 2021).", "At Au the isomer shift comes out as −0.67 mm/s.", "By Löwdin's projections in the DFT code, Au's d orbitals hold 9.77 electrons, and dxy + dx²−y² − (dxz + dyz)/2 − dz² is −0.01, with z along the axis of Vzz. These counts move charge from anions to cations, so they compare only between sites with like neighbours, and to about 0.03 electron. A positive imbalance makes Vzz more positive, but uneven p orbitals, which aren't counted, often outweigh it.", "The isomer shift is against a source in Pt, from the density at the nucleus by a straight line that is fitted to the measured shifts of 12 sites. It misses those by nearly a fifth of their range, so the shift isn't given as a value."]}, "run_times": {"this_property": ["r²SCAN+rVV10 single point with electric field gradients (12 atoms, 120 k-points): 31 s on 4 vCPUs (Intel Xeon).", "r²SCAN+rVV10 single point (12 atoms, 120 k-points): 32 s on 4 vCPUs (AMD EPYC).", "Together these used 4.2 vCPU-minutes."]}}